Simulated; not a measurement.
{"formula": "Ba2NdRuO6", "space_group": "C2/m", "property": "electronic permittivity and Born charges", "method": {"name": "HSE06 perturbation theory, with the ions held, on the structure from r²SCAN, in its magnetic order and averaged over that order's domains", "program": "our DFT code", "known_error": "In our tests of HSE06 on 15 magnetic insulators, beside four in which it gave no value or didn't finish, the electronic permittivity was typically 6% from the measured one, and no crystal's mean error was much over 10%, except in two compounds of Eu, whose values were 20 and 51% too high, but no tested crystal had 4f in the core or had a moment on a 4d or 5d metal."}, "notes": ["The indices and the reflectance, at normal incidence, hold well below the gap and above the vibrations, and the polarisability is by Clausius and Mossotti's relation. A single permittivity is a mean over directions, and the single index and the reflectance follow from the mean electronic permittivity. The principal indices are listed lowest first, and the birefringence is their spread.", "Tensors have x along a and y in the plane of a and b, and a Born tensor is that of the atom at its site's listed position, with a row for each direction of the field. An element's sites are numbered in the structure's order.", "The structure's stability wasn't tested in HSE06.", "The remaining notes are on the crystal's structure and ground state.", "Nd is calculated as trivalent, with its 4f electrons held in the core, so their moment and levels are left out. Its PAW file is pslibrary's, regenerated with an added f projector that was set by agreement with VASP.", "r²SCAN can choose the wrong magnetic order, or give one to a crystal that really has none."], "caution": "Some of these results are doubtful; see the notes after them.", "structure": {"cell": {"a": 10.4, "b": 5.999, "c": 6.043, "beta": 125.31}, "sites": [["Ba", "4i", 0.2487, 0, 0.7468], ["Nd", "2a", 0, 0, 0], ["Ru", "2d", 0, 0.5, 0.5], ["O", "4i", 0.2716, 0, 0.228], ["O", "8j", 0.0227, 0.2699, 0.2951]], "relaxed_in": "r²SCAN", "starting_structure": "a calculated one from the Materials Project"}, "values": {"electronic_permittivity": 5.04, "refractive_index": 2.24, "principal_refractive_indices": [2.239, 2.245, 2.25], "birefringence": 0.011, "reflectance_below_the_gap": 0.147, "electronic_polarisability_Å3_per_formula_unit": 21.1, "electronic_permittivity_tensor": [[5.03, 0, -0.02], [0, 5.04, 0], [-0.02, 0, 5.05]], "born_charges_e": [{"site": "Ba", "mean": 2.71, "tensor": [[2.7, 0, 0], [0, 2.7, 0], [-0.08, 0, 2.72]]}, {"site": "Nd", "mean": 5.46, "tensor": [[5.45, 0, -0.39], [0, 5.4, 0], [0.34, 0, 5.54]]}, {"site": "Ru", "mean": 6.3, "tensor": [[6.33, 0, 0.08], [0, 6.28, 0], [-0.04, 0, 6.28]]}, {"site": "O1", "mean": -2.87, "tensor": [[-3.71, 0, -1.53], [0, -1.74, 0], [-1.61, 0, -3.15]]}, {"site": "O2", "mean": -2.86, "tensor": [[-2.44, 1.04, 0.84], [1.03, -3.4, -1.26], [0.77, -1.23, -2.74]]}]}, "ground_state": {"method": "r²SCAN", "program": "our DFT code", "energy_above_hull_meV_per_atom": 0, "magnetic_order_without_4f_moments": "antiferromagnetic"}, "notes_on_the_results": {"notes": ["The field's k-mesh was a little too coarse. So HSE06's response is corrected by half of the change that PBEsol+U shows from that mesh to a converged one, since HSE06's electronic permittivity changed by about that share in our tests. Uncorrected, the mean electronic permittivity is 5.01.", "Where the gap without exact exchange is narrow or closed, as it is here, HSE06's electronic permittivity can be far off.", "The remaining notes are on the crystal's structure and ground state.", "Without a U, the gap in r²SCAN of a compound with moments on an open d shell can be several times too narrow.", "The ground state leaves out spin–orbit coupling, which is strong on Ru, and can change or remove the moments, and with them the order and any gap."]}, "run_times": {"this_property": ["Our DFT code, HSE06 single point (20 atoms, 36 k-points, spin-polarised): 9.1 min on 16 vCPUs (AMD EPYC).", "Our DFT code, HSE06 DFPT permittivity and Born charges with their ground state (20 atoms, 36 k-points, spin-polarised): 40 min on 32 vCPUs (AMD EPYC).", "Our DFT code, PBEsol+U single point (20 atoms, 36 k-points, spin-polarised): 35 s on 4 vCPUs (AMD EPYC).", "Our DFT code, PBEsol+U single point (20 atoms, 120 k-points, spin-polarised): 23 s on 16 vCPUs (AMD EPYC).", "Our DFT code, PBEsol+U single point with band energies, 2 runs (20 atoms, 120 k-points, spin-polarised): 26 s (bands at 30 k-points) and 40 s (bands at 131 k-points) on 16 vCPUs (AMD EPYC).", "Our DFT code, PBEsol+U DFPT permittivity and Born charges with their ground state (20 atoms, 36 k-points, spin-polarised): 2.3 min on 16 vCPUs (AMD EPYC).", "Our DFT code, PBEsol+U DFPT permittivity and Born charges with their ground state (20 atoms, 72 k-points, 288-point k-mesh for the field's response in a reduced basis, spin-polarised): 5.0 min on 32 vCPUs (AMD EPYC).", "Together these used 28 vCPU-hours."]}}